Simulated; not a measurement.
{"formula": "CuSbS3", "space_group": "R-3", "property": "point defect", "of": {"defect": "N on S's site"}, "method": {"name": "HSE06 supercell at one k-point, with the atoms held where r²SCAN+rVV10 left them after a search in PBEsol, and corrected for its size", "program": "VASP 6.6.1, with our DFT code for the band gap and the permittivities, and pydefect 0.10.1 for the correction"}, "notes": ["Charges from +1 to −1 were calculated, in a supercell of 60 atoms whose images lie 11.3 Å apart. There, at one mean-value k-point, away from Γ, VASP relaxed eleven defect structures with PBEsol, and then, with r²SCAN+rVV10, the best at each charge that the defect held. A relaxation stops, often at its first step in the second functional, once it is predicted to gain under 4 meV more in the first or 8 meV in the second, and that gain is counted. One that runs out of steps may have up to 50 meV left. The size correction (after Kumagai and Oba) uses a static permittivity of 7.3 to 18.4 by axis, from our DFT code's perturbation theory with r²SCAN. That functional gives this crystal a direct gap of only 0.34 eV, so the permittivity is a rough one, from a coarse k-mesh that avoids the points of high symmetry.", "Only the nearest neighbours are listed, so longer bonds may be left out.", "The remaining notes are on the crystal's structure and ground state.", "r²SCAN+rVV10 puts Cu's and Ag's filled d levels too high, so such a compound's gap is typically 0.6 to 1.1 eV too narrow, and can close."], "caution": "Some of these results are doubtful; see the notes after them.", "structure": {"cell": {"a": 6.282, "c": 18.16}, "sites": [["Cu", "6c", 0, 0, 0.0752], ["Sb", "6c", 0, 0, 0.3345], ["S", "18f", 0.0033, 0.3522, 0.9168]], "relaxed_in": "r²SCAN+rVV10", "starting_structure": "a calculated one from the Alexandria database"}, "values": {"host_band_gap_eV": 0.87, "stable_charges": [0, -1], "transition_levels": [{"charges": "0/-1", "above_valence_band_eV": 0.26, "below_conduction_band_eV": 0.61}]}, "ground_state": {"method": "r²SCAN+rVV10", "program": "our DFT code", "energy_above_hull_meV_per_atom": 38, "magnetic_order": "none"}, "notes_on_the_results": {"notes": ["VASP then ran HSE06 on four of the defect's structures and on the perfect cell, with the atoms held. Those are the states that were stable in r²SCAN or might become so, and the hybrid hasn't tested any other charge. The valence-band top is the perfect cell's highest level, moved by r²SCAN's step from its k-point to the true top, and the gap of 0.9 eV is HSE06's by our DFT code. These values leave out spin–orbit coupling, which narrows the ground state's gap by 0.02 eV.", "As the Fermi level rises through the gap, the defect's charge goes from 0 to −1. (0/−1) lies 0.26 eV above the valence-band top and 0.61 eV below the conduction-band bottom. No positive state was found to be stable in the gap (though the crossing (+1/0) lies only 0.07 eV inside the valence band).", "Counting from the valence-band top, the study from r²SCAN+rVV10's energies, in the same gap, has (0/−1) shallow, about 0.06 eV from the valence-band top by a hydrogen-like model.", "At a charge of −1, it has 1 Cu at 1.91 Å and 2 Sb at 2.07 Å, where S had 1 Cu at 2.21 Å and 2 Sb at 2.54 Å, and lies 0.5 Å off the site. At a charge of 0, with one unpaired electron and 62% of the atoms' spin on one N and one Cu, it has 1 Cu at 1.91 Å and 2 Sb at 2.08 Å, where S had 1 Cu at 2.21 Å and 2 Sb at 2.54 Å, and lies 0.6 Å off the site.", "At a charge of 0, HSE06 leaves a force of 0.9 eV/Å, net of any in the perfect cell, on an atom, so that state might gain up to some tenths of an eV by relaxing."], "on_the_method": {"known_error": "Only two deep acceptors' levels were checked, which were 0.06 and 0.13 eV deeper than measured."}}, "run_times": {"this_property": ["Our DFT code, r²SCAN single point, 2 runs (10 atoms): 8 s (4×4×4 k-mesh) and 12 s (200 k-points) on 4 vCPUs (AMD EPYC).", "Our DFT code, r²SCAN single point with band energies (10 atoms, 100 k-points, bands at 112 k-points): 9 s on 16 vCPUs (AMD EPYC).", "Our DFT code, r²SCAN single point with band energies (10 atoms, 100 k-points, bands at 13 k-points): 15 s on 4 vCPUs (AMD EPYC).", "Our DFT code, HSE06 single point with band energies (10 atoms, 81 k-points, bands at 2 k-points): 77 s on 16 vCPUs (AMD EPYC).", "Our DFT code, HSE06 single point (10 atoms, 81 k-points): 57 s on 16 vCPUs (AMD EPYC).", "Our DFT code, r²SCAN single point with band energies (10 atoms, 98 k-points, bands at 4 k-points): 6 s on 4 vCPUs (AMD EPYC).", "Our DFT code, r²SCAN DFPT permittivity and Born charges with their ground state (10 atoms, 50 k-points): 2.4 min on 16 vCPUs (AMD EPYC).", "Our DFT code, r²SCAN DFPT Γ-point phonons with their ground state (10 atoms, 50 k-points): 8.3 min on 16 vCPUs (AMD EPYC).", "pydefect, finite-size charge corrections, 12 runs: 2 to 3 s each on 4 vCPUs (AMD EPYC), summing to 28 s.", "Its runs, timed or not, include those on the perfect crystal, and the semilocal search for the defect's structures."]}}